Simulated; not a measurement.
{"formula": "PbYInBr6", "space_group": "P-31c", "property": "orbital make-up of the electronic states", "method": {"name": "r²SCAN+rVV10, with Löwdin's projections of the states", "program": "our DFT code", "known_error": "In our tests on 61 crystals, our DFT code and VASP agreed within 0.05 eV on a centre and 1 point on a share nine times in ten, but another choice of orbitals often changes a share by 10 to 60% of itself, and typically moves a centre by 0.1 eV, or by 0.3 for an early metal's d and 0.7 for a metal's p."}, "notes": ["Our DFT code projects the states on free atoms' orbitals, made orthogonal by Löwdin's method, and our own script averages over energy, so counts and shares are approximate.", "A shell's centre is the mean energy of the middle 80% of its filled states, over all its element's atoms, and its marks are the means around their 10% and 90% points. Its count includes its share of the bonds, so a formally empty shell has one too.", "Energies are from the valence-band top, and states are counted down to −17 eV. A shell may have gaps between its marks, so its centre is a mean and needn't be a level. Weight in a distant band can pull a mark far out, and the centre too.", "The shares of the highest filled and the lowest empty state are means over any states that are degenerate with them. Those within 0.3 eV can differ, since a flatter band nearby can outweigh that state.", "The rest of the states lies in shells that aren't named, such as most elements' outer s, or in no orbital, as between the atoms. Most metals' empty p shells aren't projected on, so their neighbours' counts and shares take in part of that weight.", "The d shell of Y is wide enough to take in part of the neighbours' states, so its weight in the filled states can be too high.", "These states are calculated without spin–orbit coupling, which would split Br 4p, In 5p and Pb 6p.", "The remaining notes are on the crystal's structure and ground state.", "The gap of a halide in r²SCAN+rVV10 is typically 25 to 35% too narrow, by our tests.", "With spin–orbit coupling a gap in r²SCAN+rVV10 is usually too narrow, so it needn't be nearer the real one than the gap without."], "values": {"filled_shells": {"Pb 6s": {"electrons_per_atom": 2.0, "centre_eV": -7.0, "lower_mark_eV": -8.2, "upper_mark_eV": -1.2}, "Pb 6p": {"electrons_per_atom": 1.4, "centre_eV": null, "lower_mark_eV": null, "upper_mark_eV": -2.2}, "Y 4d": {"electrons_per_atom": 1.7, "centre_eV": null, "lower_mark_eV": null, "upper_mark_eV": -1.6}, "In 5s": {"electrons_per_atom": 1.9, "centre_eV": -2.19, "lower_mark_eV": -4.4, "upper_mark_eV": -0.2}, "In 5p": {"electrons_per_atom": 0.8, "centre_eV": null, "lower_mark_eV": null, "upper_mark_eV": -2.0}, "Br 4p": {"electrons_per_atom": 5.4, "centre_eV": -2.41, "lower_mark_eV": -3.6, "upper_mark_eV": -1.3}}, "shares_within_0.3_eV_of_the_valence_band_top_percent": {"Br 4p": 46, "In 5s": 44, "Y 4d": 3, "Pb 6s": 2, "Pb 6p": 1, "the rest": 3}, "shares_within_0.3_eV_of_the_conduction_band_bottom_percent": {"Y 4d": 39, "Pb 6p": 24, "In 5p": 23, "Br 4p": 7, "the rest": 8}, "shares_of_the_highest_filled_state_percent": {"Br 4p": 53, "In 5s": 35, "Pb 6s": 7, "Y 4d": 2, "the rest": 3}, "shares_of_the_lowest_empty_state_percent": {"In 5p": 30, "Y 4d": 27, "Pb 6p": 24, "Br 4p": 7, "the rest": 12}}, "structure": {"cell": {"a": 7.541, "c": 13.361}, "sites": [["Pb", "2c", "1/3", "2/3", 0.25], ["Y", "2d", "2/3", "1/3", 0.25], ["In", "2b", 0, 0, 0], ["Br", "12i", 0.0221, 0.3759, 0.6277]], "relaxed_in": "r²SCAN+rVV10", "starting_structure": "a calculated one from the Alexandria database"}, "ground_state": {"method": "r²SCAN+rVV10", "program": "our DFT code", "energy_above_hull_meV_per_atom": 36, "magnetic_order": "none"}, "notes_on_the_results": {"notes": ["Part of Pb 6p lies far down, among the s bands, which pull its lower mark down to −14.5 eV, and can pull its centre too, which comes out at −4.35 eV, so neither is given as a value.", "Part of Y 4d lies far down, among the s bands, which pull its lower mark down to −13.7 eV, and can pull its centre too, which comes out at −3.81 eV, so neither is given as a value.", "Part of In 5p lies far down, among the s bands, which pull its lower mark down to −14.6 eV, and can pull its centre too, which comes out at −4.80 eV, so neither is given as a value."]}, "run_times": {"this_property": ["Our DFT code, r²SCAN+rVV10 single point with density of states (18 atoms, 48 k-points, 405-point k-mesh for the density of states): 44 s on 16 vCPUs (Intel Xeon)."]}}